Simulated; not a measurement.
{"formula": "BaIn2(P2O7)2", "space_group": "C2/c", "property": "vacancy", "of": {"defect": "Ba vacancy", "charge": 0}, "method": {"name": "r²SCAN supercell, relaxed in a fixed cell", "program": "dft", "known_error": "In 25 pure metals the vacancy's energy was 0.3 eV from the measured one on average and up to 1.1 eV off, and five vacancies other than O's in compounds with a gap were 0.2 to 1.1 eV too low; no alloy or metallic compound was checked, and of magnetic compounds only two oxides, whose O vacancies were 0.3 and 0.9 eV too high."}, "notes": ["It is in a supercell of 84 atoms that repeats every 10.7 Å.", "In the compound the chemical potential of Ba is at most its element's, and wherever it is lower, the vacancy costs less by as much.", "Only the neutral defect was calculated, though in a crystal with a gap a charged one may cost less.", "The remaining notes are on the crystal's structure and ground state.", "The gap in r²SCAN is typically 20 to 30% too narrow, by our tests."], "caution": "Some of these results are doubtful; see the notes after them.", "values": {"formation_energy_with_its_atom_put_in_its_element_eV": 11.72, "the_same_with_no_atom_moved_eV": 12.17, "element_as": "bcc Ba (space group Im-3m)", "change_of_net_moment_muB": 2.0}, "structure": {"cell": {"a": 10.946, "b": 10.685, "c": 9.914, "beta": 103.54}, "sites": [["Ba", "4c", 0.25, 0.25, 0], ["In", "4a", 0, 0, 0], ["In", "4e", 0, 0.4462, 0.25], ["P", "8f", 0.0559, 0.309, 0.5605], ["P", "8f", 0.2245, 0.0449, 0.3002], ["O", "8f", 0.0158, 0.1785, 0.5941], ["O", "8f", 0.0373, 0.402, 0.9017], ["O", "8f", 0.0683, 0.3198, 0.4129], ["O", "8f", 0.1347, 0.0863, 0.1666], ["O", "8f", 0.1637, 0.0143, 0.418], ["O", "8f", 0.187, 0.4386, 0.2143], ["O", "8f", 0.1905, 0.3301, 0.6639]], "relaxed_in": "r²SCAN", "starting_structure": "a calculated one from the Materials Project"}, "ground_state": {"method": "r²SCAN", "program": "dft", "energy_above_hull_meV_per_atom": 0, "magnetic_order": "none"}, "notes_on_the_results": {"notes": ["Relaxing moves the nearest atoms: 12 O by up to 0.21 Å outwards; 2 P by 0.04 Å inwards.", "The crystal's gap in r²SCAN is 5.02 eV, and the vacancy leaves 2.0 empty states about 0.1 eV above the valence band.", "Many real oxides, nitrides and halides trap a hole on one or two anions beside a cation's vacancy, and a functional without exact exchange tends to spread it. So such a vacancy's empty levels may lie much deeper in the gap, and nothing here shows that it is a shallow acceptor.", "A learned potential (PET-OMat) gave DFT its first guess, and found no other low minimum by pushing the atoms around this vacancy. Four further starting structures for DFT had a new bond between two of the vacancy's anions. Those gave no clearly lower form. Also relaxed: the same site from a starting structure with bonded anions, 1.66 eV higher (its largest move is O's 1.23 Å and its shortest new contact is O–O at 1.60 Å); the same site from a starting structure with bonded anions, 1.74 eV higher (its largest move is O's 1.24 Å and its shortest new contact is O–O at 1.61 Å)."]}, "run_times": {"this_property": ["The learned potential PET-OMat, relaxations of a supercell with a vacancy (83 atoms, 1 defect position): 3.0 min on 16 vCPUs (AMD EPYC).", "r²SCAN relaxation in a fixed cell, 9 runs (6 k-points): from 13 s (83 atoms, 6 steps) to 2.4 min (83 atoms, spin-polarised, 7 steps) on 16 vCPUs, summing to 9.6 min.", "r²SCAN single point, 19 runs: from 15 s (83 atoms, 6 k-points, spin-polarised) to 99 s (83 atoms, 18 k-points, spin-polarised) on 16 vCPUs, summing to 18 min.", "r²SCAN single point (42 atoms, 12 k-points): 22 s on 4 vCPUs (Intel Xeon).", "Together these used 8.3 vCPU-hours.", "Its runs, timed or not, include those on the perfect crystal, but not any shared ones behind its element's energy."]}}